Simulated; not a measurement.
{"formula": "CrNiAs", "space_group": "P-62m", "property": "orbital make-up of the electronic states", "method": {"name": "r²SCAN, with Löwdin's projections of the states", "program": "our DFT code", "known_error": "In our tests on 61 crystals, our DFT code and VASP agreed within 0.05 eV on a centre and 1 point on a share nine times in ten, but another choice of orbitals often changes a share by 10 to 60% of itself, and typically moves a centre by 0.1 eV, or by 0.3 for an early metal's d and 0.7 for a metal's p."}, "notes": ["Our DFT code projects the states on free atoms' orbitals, made orthogonal by Löwdin's method, and our own script averages over energy, so counts and shares are approximate.", "A shell's centre is the mean energy of the middle 80% of its filled states, over all its element's atoms, and its marks are the means around their 10% and 90% points. Its count includes its share of the bonds, so a formally empty shell has one too.", "Energies are from the Fermi level, and states are counted down to −12 eV, or −17 for Cr 3d, As 4s and As 4p. A shell may have gaps between its marks, so its centre is a mean and needn't be a level. Weight in a distant band can pull a mark far out, and the centre too.", "Densities of states are of both spins, and are converged to about 5%, except beside narrow peaks and in dips. Those at the Fermi level are averaged over about 0.1 eV, so beside a steep edge they take in its tail.", "The rest of the states lies in shells that aren't named, such as most elements' outer s, or in no orbital, as between the atoms. Most metals' empty p shells aren't projected on, so their neighbours' counts and shares take in part of that weight.", "The remaining notes are on the crystal's structure and ground state.", "r²SCAN can give a metal moments that are too large, or that the real one lacks, and can choose the wrong order.", "r²SCAN's large moments on Cr made several metals' volumes over 5% too large in our tests."], "values": {"filled_shells": {"Cr 3d": {"electrons_per_atom": 5.1, "centre_eV": -2.08, "lower_mark_eV": -5.1, "upper_mark_eV": -0.6}, "Ni 3d": {"electrons_per_atom": 8.9, "centre_eV": -2.11, "lower_mark_eV": -4.0, "upper_mark_eV": -0.8}, "As 4s": {"electrons_per_atom": 1.6, "centre_eV": -12.58, "lower_mark_eV": -13.4, "upper_mark_eV": -8.8}, "As 4p": {"electrons_per_atom": 3.9, "centre_eV": -4.87, "lower_mark_eV": -6.9, "upper_mark_eV": -1.8}}, "states_at_the_fermi_level_per_eV_per_atom": 0.26, "mean_states_per_eV_per_atom_in_ranges_from_the_fermi_level": {"−1.5 to 0 eV": 1.1, "−0.3 to 0 eV": 0.46, "0 to 0.3 eV": 0.18, "0 to 1.5 eV": 0.45}, "shares_at_the_fermi_level_percent": {"Ni 3d": 42, "Cr 3d": 34, "As 4p": 19, "As 4s": 2, "the rest": 4}, "states_at_the_fermi_level_per_eV_per_atom_of_its_element": {"Cr 3d": 0.26, "Ni 3d": 0.32, "As 4s": 0.014, "As 4p": 0.15}}, "structure": {"cell": {"a": 6.203, "c": 3.639}, "sites": [["Cr", "3f", 0.4064, 0, 0], ["Ni", "3g", 0.746, 0, 0.5], ["As", "1a", 0, 0, 0], ["As", "2d", "1/3", "2/3", 0.5]], "relaxed_in": "r²SCAN", "starting_structure": "a measured one from the Crystallography Open Database"}, "ground_state": {"method": "r²SCAN", "program": "our DFT code", "energy_above_hull_meV_per_atom": 0, "magnetic_order": "ferromagnetic"}, "notes_on_the_results": {"notes": ["Within 1.5 eV of the Fermi level the density of states, per eV and atom and averaged over about 0.1 eV, is highest (1.88) at the lower end of that range. Within 1.5 eV of the Fermi level it is lowest (0.17) at +0.20 eV."]}, "run_times": {"this_property": ["Our DFT code, r²SCAN single point with density of states (9 atoms, 490 k-points, 2,592-point k-mesh for the density of states, spin-polarised): 84 s on 16 vCPUs (Intel Xeon)."]}}